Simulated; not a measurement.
{"formula": "C9H8INO2S", "space_group": "P-1", "property": "orbital make-up of the electronic states", "method": {"name": "r²SCAN+rVV10, with Löwdin's projections of the states", "program": "our DFT code", "known_error": "In our tests on 61 crystals, our DFT code and VASP agreed within 0.05 eV on a centre and 1 point on a share nine times in ten, but another choice of orbitals often changes a share by 10 to 60% of itself, and typically moves a centre by 0.1 eV, or by 0.3 for an early metal's d and 0.7 for a metal's p."}, "notes": ["Our DFT code projects the states on free atoms' orbitals, made orthogonal by Löwdin's method, and our own script averages over energy, so counts and shares are approximate.", "A shell's centre is the mean energy of the middle 80% of its filled states, over all its element's atoms, and its marks are the means around their 10% and 90% points. Its count includes its share of the bonds, so a formally empty shell has one too.", "What a shell has below the lowest energy that is counted, as in the 2s bands of N, O and F, is left out, so its count can be short.", "Energies are from the valence-band top, and states are counted down to −12 eV. A shell may have gaps between its marks, so its centre is a mean and needn't be a level. Weight in a distant band can pull a mark far out, and the centre too.", "The shares of the highest filled and the lowest empty state are means over any states that are degenerate with them. Those within 0.3 eV can differ, since a flatter band nearby can outweigh that state.", "The rest of the states lies in shells that aren't named, such as most elements' outer s, or in no orbital, as between the atoms.", "These states are calculated without spin–orbit coupling, which would split I 5p.", "The remaining notes are on the crystal's structure and ground state.", "In a crystal of molecules, the gap in r²SCAN+rVV10 was typically 35 to 45% narrower than by G₀W₀ in our tests."], "structure": {"cell": {"a": 4.176, "b": 9.198, "c": 13.615, "alpha": 87.54, "beta": 82.3, "gamma": 86.71}, "sites": [["C", "2i", 0.0891, 0.1809, 0.068], ["C", "2i", 0.0492, 0.6923, 0.9889], ["C", "2i", 0.149, 0.281, 0.5676], ["C", "2i", 0.3018, 0.2442, 0.6523], ["C", "2i", 0.301, 0.65, 0.134], ["C", "2i", 0.3464, 0.1012, 0.6876], ["C", "2i", 0.4034, 0.5089, 0.6875], ["C", "2i", 0.4195, 0.3492, 0.711], ["C", "2i", 0.4512, 0.7186, 0.2097], ["H", "2i", 0.1352, 0.3815, 0.9794], ["H", "2i", 0.0984, 0.892, 0.9008], ["H", "2i", 0.1992, 0.2226, 0.1288], ["H", "2i", 0.2747, 0.1182, 0.0209], ["H", "2i", 0.2549, 0.5661, 0.7477], ["H", "2i", 0.2373, 0.6288, 0.9431], ["H", "2i", 0.3008, 0.5331, 0.6188], ["H", "2i", 0.3565, 0.4476, 0.3197], ["O", "2i", 0.1948, 0.7498, 0.0694], ["O", "2i", 0.2759, 0.5194, 0.1298], ["N", "2i", 0.0179, 0.3104, 0.4991], ["S", "2i", 0.4738, 0.9057, 0.2077], ["I", "2i", 0.2208, 0.9154, 0.6259]], "relaxed_in": "r²SCAN+rVV10", "starting_structure": "a measured one from the Crystallography Open Database"}, "values": {"filled_shells": {"C 2p": {"electrons_per_atom": 2.7, "centre_eV": -4.8, "lower_mark_eV": -9.0, "upper_mark_eV": -1.7}, "H 1s": {"electrons_per_atom": 0.7, "centre_eV": -4.73, "lower_mark_eV": -9.6, "upper_mark_eV": -2.3}, "O 2p": {"electrons_per_atom": 4.5, "centre_eV": -3.84, "lower_mark_eV": -7.9, "upper_mark_eV": -1.1}, "N 2p": {"electrons_per_atom": 3.5, "centre_eV": -3.35, "lower_mark_eV": -4.7, "upper_mark_eV": -1.7}, "S 3p": {"electrons_per_atom": 3.6, "centre_eV": -3.68, "lower_mark_eV": -7.4, "upper_mark_eV": -0.8}, "I 5p": {"electrons_per_atom": 4.8, "centre_eV": -1.68, "lower_mark_eV": -4.9, "upper_mark_eV": -0.2}}, "shares_within_0.3_eV_of_the_valence_band_top_percent": {"I 5p": 43, "C 2p": 43, "O 2p": 5, "S 3p": 4, "N 2p": 3, "H 1s": 2, "the rest": 1}, "shares_within_0.3_eV_of_the_conduction_band_bottom_percent": {"C 2p": 58, "S 3p": 18, "O 2p": 8, "I 5p": 5, "N 2p": 5, "H 1s": 1, "the rest": 5}, "shares_of_the_highest_filled_state_percent": {"C 2p": 48, "I 5p": 38, "O 2p": 6, "N 2p": 6, "H 1s": 1, "the rest": 1}, "shares_of_the_lowest_empty_state_percent": {"C 2p": 56, "S 3p": 18, "N 2p": 8, "I 5p": 6, "O 2p": 5, "H 1s": 1, "the rest": 6}}, "ground_state": {"method": "r²SCAN+rVV10", "program": "our DFT code", "energy_above_hull_meV_per_atom": 296, "magnetic_order": "none"}, "notes_on_the_results": {"notes": ["The remaining notes are on the crystal's structure and ground state.", "Its volume ends 7% smaller than in the measured structure from which it began. The calculation leaves out thermal and zero-point expansion."]}, "run_times": {"this_property": ["Our DFT code, r²SCAN+rVV10 single point with density of states (44 atoms, 54 k-points, 420-point k-mesh for the density of states): 92 s on 16 vCPUs (AMD EPYC)."]}}